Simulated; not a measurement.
{"formula": "YPd9Au2", "space_group": "P4/mmm", "property": "optical response and colour of a metal", "method": {"name": "r²SCAN", "program": "dft", "known_error": "In our tests on 21 metals, its reflectance near 633 nm missed the measured one by 4 percentage points in the median, but by 19 to 28 in copper, TiN and AuAl₂, and in an earlier test by 38 in VN."}, "notes": ["The spectrum is that of independent particles, without local fields or spin–orbit coupling. The free electrons' damping isn't calculated, but taken as 0.1 eV. The transitions between bands are smeared by 0.1 eV, and their lifetimes, which would smooth peaks and dips, are left out.", "A reflectance is a flat surface's at normal incidence, and the colour is that of its mirror reflection in daylight. They and ε are means over polarisations. The film is free-standing and has that mean ε, and the sunlight is AM1.5G. The sphere is far smaller than the wavelength, and a value for a range is a mean over photon energy.", "The lowest plasmon is taken as the first energy at which ε₁ rises through zero with an ε₂ under 2, or under 5 if that zero is sharp."], "structure": {"cell": {"a": 4.01, "c": 12.007}, "sites": [["Y", "1a", 0, 0, 0], ["Pd", "1c", 0.5, 0.5, 0], ["Pd", "2e", 0, 0.5, 0.5], ["Pd", "2h", 0.5, 0.5, 0.3359], ["Pd", "4i", 0, 0.5, 0.1732], ["Au", "2g", 0, 0, 0.3386]], "relaxed_in": "r²SCAN", "starting_structure": "a calculated one from the Alexandria database"}, "values": {"unscreened_plasma_energy_of_free_electrons_eV": 4.38, "least_unscreened_plasma_energy_over_polarisations_eV": 4.13, "polarisation_of_plasmon_and_onset": "none, as they are those of the mean ε", "lowest_plasmon_eV": null, "interband_onset_eV": null, "reflectance_percent": {"450 nm": 54, "550 nm": 55, "633 nm": 62, "650 nm": 64}, "permittivity_at_633_nm": {"ε1": -8.3, "ε2": 16}, "interband_ε2": {"0.5 eV": 84, "0.75 eV": 56, "1 eV": 40, "1.25 eV": 34, "1.5 eV": 26, "2 eV": 15, "3 eV": 12, "5 eV": 6.9}, "plasmonic_quality_−ε1/ε2_at_633_nm": 0.52, "colour_CIELAB": {"L*": 80, "a*": 5, "b*": 3, "C*": 5}, "sunlight_absorbed_by_an_opaque_piece_percent": 35, "daylight_through_a_10_nm_film_percent": 29, "width_of_hyperbolic_range_eV": 0.0, "absorption_of_a_small_sphere_in_water_um2_per_um3": {"400 to 700 nm": 19, "700 to 1350 nm": 4.3}, "mean_interband_ε2_from_800_to_2500_nm": 45}, "ground_state": {"method": "r²SCAN", "program": "dft", "energy_above_hull_meV_per_atom": 18, "magnetic_order": "none"}, "notes_on_the_results": {"notes": ["The free electrons' plasma energy is 4.38 eV (4.5 across c and 4.1 along c). The mean ε₁ first rises through zero at 8.10 eV, but with an ε₂ of 2.1 that is too damped to count as a plasmon. With such a loss a zero counts only if its width is under a fifth of its energy, and this one's width is 2.35 eV. The mean ε has no plasmon up to 24 eV.", "The mean ε₂ of the transitions between bands is already over 1 at 0.3 eV, the lowest energy that is looked at, so no onset is given.", "The absorption of a small sphere of it in water has no strong, clear peak between 0.5 and 5 eV, but rises to 76 μm² per μm³ by 5 eV. The sphere's plasmon needs ε₁ near −3.5 and a small ε₂."]}, "run_times": {"this_property": ["r²SCAN single point with independent-particle optics (12 atoms, 324 k-points, 162-point k-mesh for the optics, 216 bands, k·p interpolation between the k-points): 3.8 min on 4 vCPUs (AMD EPYC)."]}}